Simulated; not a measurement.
{"formula": "LaMgGe", "space_group": "P4/nmm", "property": "Bader charges", "method": {"name": "r²SCAN, with Bader's analysis of the density", "program": "our DFT code", "known_error": "In our tests on over 100 crystals, our DFT code's and VASP's mean charges of an element differed by 0.01 e in the median, and by about 0.3 e at most, in perchlorates, where our DFT code's match a calculation with all the electrons."}, "notes": ["A Bader charge is not an oxidation state: in a salt it's usually smaller, and in an alloy it also counts how the atoms share the space.", "Our own script averages the atoms' charges, and gives any maximum of the density on a bond between two like atoms of a non-metal or metalloid to those atoms.", "Electrons between the atoms, as in an electride, count as an atom's unless the density has a maximum there.", "The remaining notes are on the crystal's structure and ground state.", "r²SCAN can give a metal moments that are too large, or that the real one lacks, and can choose the wrong order."], "structure": {"origin_choice": 2, "cell": {"a": 4.369, "c": 7.806}, "sites": [["La", "2c", 0.25, 0.25, 0.3535], ["Mg", "2a", 0.75, 0.25, 0], ["Ge", "2c", 0.25, 0.25, 0.7749]], "relaxed_in": "r²SCAN", "starting_structure": "a calculated one from the Alexandria database"}, "values": {"mean_charges_e": {"La": 1.13, "Mg": 1.48, "Ge": -2.61}, "mean_basin_volumes_Å3": {"La": 27.5, "Mg": 7.2, "Ge": 39.9}}, "ground_state": {"method": "r²SCAN", "program": "our DFT code", "energy_above_hull_meV_per_atom": 1, "magnetic_order": "ferromagnetic"}, "run_times": {"this_property": ["Our DFT code, r²SCAN single point with Bader charges (6 atoms, 576 k-points, spin-polarised): 55 s on 4 vCPUs (AMD EPYC)."]}}